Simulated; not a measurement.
{"formula": "Sr2YOsO6", "space_group": "P2_1/c", "property": "refractive index and optical absorption", "method": {"name": "r²SCAN by independent particles, moved to HSE06's gap, without excitons, local fields, phonons or spin–orbit coupling", "program": "dft", "known_error": "We have no test on magnets, and in our tests on 54 other crystals with direct gaps over 1.2 eV, it missed the refractive index measured below the gap by 3% on average."}, "notes": ["Spin–orbit coupling, which is left out, may change the gap and this spectrum.", "The onsets share the error of HSE06's gap. In our one test on a magnet of a 4d or 5d metal HSE06's gap was about 2 eV wider than the measured one, and in 44 magnetic insulators of 3d metals it missed by 0.7 eV on average.", "Coordinates of k are in the reciprocal axes of the conventional cell.", "The remaining notes are on the crystal's structure and ground state.", "The magnetic orders were compared without spin–orbit coupling, which is strong on Os, and can change which is lowest.", "r²SCAN can choose the wrong magnetic order, or give one to a crystal that really has none."], "caution": "Some of these results are doubtful; see the notes after them.", "values": {"refractive_index_at_long_wavelengths": 2.13, "electronic_permittivity": 4.56, "refractive_index_at_589_nm": 2.26, "refractive_index_at_589_nm_by_polarisation": {"at 8° from a": 2.23, "along b": 2.23, "nearly perpendicular to the ab plane": 2.31}, "birefringence_at_long_wavelengths": 0.038, "birefringence_at_589_nm": 0.08, "abbe_number": null, "onset_of_direct_absorption_at_1_per_μm_eV": 2.8, "onset_above_band_gap_eV": 0.63, "onset_of_direct_absorption_at_10_per_μm_eV": 2.98, "direct_absorption_at_589_nm_per_μm": 0, "efficiency_of_an_ideal_solar_cell_0.5_μm_thick_by_direct_absorption_percent": 6.1}, "structure": {"cell": {"a": 5.779, "b": 5.825, "c": 9.997, "beta": 125}, "sites": [["Sr", "4e", 0.2581, 0.0337, 0.7507], ["Y", "2a", 0, 0, 0], ["Os", "2d", 0.5, 0, 0.5], ["O", "4e", 0.1945, 0.0176, 0.2661], ["O", "4e", 0.2675, 0.6996, 0.0371], ["O", "4e", 0.3421, 0.2292, 0.0389]], "relaxed_in": "r²SCAN", "starting_structure": "a calculated one from the Materials Project"}, "ground_state": {"method": "r²SCAN", "program": "dft", "energy_above_hull_meV_per_atom": 0, "magnetic_order": "antiferromagnetic"}, "notes_on_the_results": {"notes": ["Every transition is moved up by 1.21 eV, which makes the least direct gap 2.41 eV, as in HSE06. The band gap in HSE06 is 2.17 eV, and without phonons nothing is absorbed between the two.", "The transition across r²SCAN's least direct gap, at the zone-boundary point k = (0, 0, 0.5), is weak: its Kane energy 2|p|²/m is 0.02 eV, as a mean over polarisations. The first transition at that point whose mean Kane energy is 1 eV or more lies 1.91 eV higher.", "Direct absorption that is under 1 per μm, but can still matter in a thick piece, begins at the least direct gap of 2.41 eV.", "Some polarisation reaches 1 per μm at 2.77 eV, and at 2.87 eV all of them do, a spread of 0.10 eV. The first polarisation lies at 16° from c and the last perpendicular to the bc plane, 75° apart.", "Up to 9 eV, the mean ε₂, smoothed, has peaks of 4.9 at 3.1 eV and 6.1 at 5.3 eV.", "The mean index rises by 0.1582 from 656 to 486 nm, for an Abbe number of 7.9, which doesn't count, since the crystal absorbs at or near those wavelengths.", "Sunlight (AM1.5G) offers 11.1 mA/cm² above the band gap of 2.17 eV, of which a film 500 nm thick on a mirror, with no reflection at its front, absorbs 3.6 by direct transitions. With only the radiative loss of a perfect absorber with that gap, a film's efficiency would be 6.1%. That is as uncertain as the absorption near the edge.", "The shift exceeds the gap that it corrects, so the strength of the absorption near the edge is uncertain. Where that absorption is strong, the index is uncertain too, even at long wavelengths. In a magnet one shift for all transitions is crude, and those within an ion's own shell, which colour many such crystals, are missing. If p, d or f levels of Os form a band edge, spin–orbit coupling mixes them, which can brighten a weak or forbidden transition, though not one that parity forbids, and can shrink the spread between polarisations.", "The remaining notes are on the crystal's structure and ground state.", "Without a U, the gap in r²SCAN of a compound with moments on an open d shell can be several times too narrow."]}, "run_times": {"this_property": ["HSE06 single point with band energies (20 atoms, 30 k-points, bands at 7 k-points, spin-polarised): 63 s on 16 vCPUs (AMD EPYC).", "r²SCAN single point with independent-particle optics, 2 runs (20 atoms, 150 k-points, spin-polarised): 48 s (1 k-point for the optics, 66 empty bands) and 18 min (100 empty bands) on 16 vCPUs (AMD EPYC).", "Together these used 5.2 vCPU-hours."]}}